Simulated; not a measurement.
{"formula": "AgScSe2", "space_group": "P-3m1", "property": "point defect", "of": {"defect": "interstitial H"}, "method": {"name": "HSE06 supercell at one k-point, with the atoms held where r²SCAN left them after a search in PBEsol, and corrected for its size", "program": "VASP 6.6.1, with our DFT code for the band gap and the permittivities, our DFT code for the step to the valence-band top, and pydefect 0.10.1 for the correction", "known_error": "Hydrogen's levels were 0.09 eV from measured ones on average in eight semiconductors. Any check of this hybrid's levels against measurement, here or in the notes, used r²SCAN's step from the supercell's highest filled level to the valence-band top. None was repeated with the hybrid's own step, which is used here. That step is calculated in our DFT code, and is taken to be the same in VASP."}, "notes": ["Charges from +1 to −3 were calculated, in a supercell of 48 atoms whose images lie 10.2 Å apart. There, at one mean-value k-point, away from Γ, VASP relaxed 16 defect structures with PBEsol, and then, with r²SCAN, the best at each charge that the defect held. A relaxation stops, often at its first step in the second functional, once it is predicted to gain under 4 meV more in the first or 8 meV in the second, and that gain is counted. One that runs out of steps may have up to 50 meV left. The size correction (after Kumagai and Oba) uses a static permittivity of 16 to 27 by axis.", "Only its likeliest places were calculated, so a lower one may have been missed. Only the nearest neighbours are listed, so longer bonds may be left out.", "The remaining notes are on the crystal's structure and ground state.", "r²SCAN puts Cu's and Ag's filled d levels too high, so such a compound's gap is typically 0.6 to 1.1 eV too narrow, and can close."], "structure": {"cell": {"a": 3.896, "c": 6.627}, "sites": [["Ag", "1a", 0, 0, 0], ["Sc", "1b", 0, 0, 0.5], ["Se", "2d", "1/3", "2/3", 0.2683]], "relaxed_in": "r²SCAN", "starting_structure": "a calculated one from the Materials Project"}, "values": {"host_band_gap_eV": 1.52, "stable_charges": [1, -1], "transition_levels": [{"charges": "+1/-1", "above_valence_band_eV": 0.79, "below_conduction_band_eV": 0.73}]}, "ground_state": {"method": "r²SCAN", "program": "our DFT code", "energy_above_hull_meV_per_atom": 0, "magnetic_order": "none"}, "notes_on_the_results": {"notes": ["VASP then ran HSE06 on four of the defect's structures and on the perfect cell, with the atoms held. Those are the states that were stable in r²SCAN or might become so, and the hybrid hasn't tested any other charge. The valence-band top is the perfect cell's highest level, moved by HSE06's own step from its k-point to the true top, and the gap of 1.5 eV is HSE06's by our DFT code. The step from the perfect cell's highest filled level to the valence-band top is 0.46 eV, by two HSE06 runs in our DFT code on r²SCAN's structures: the perfect supercell at its one k-point, and the crystal's own cell on a k-mesh. Having only one k-point shifts that level, usually downwards through the exact exchange, and counting the step from it cancels that error.", "As the Fermi level rises through the gap, the defect's charge goes from +1 to −1. (+1/−1) lies 0.79 eV above the valence-band top and 0.73 eV below the conduction-band bottom. It takes more than one electron at once (negative U), and there the charge 0 lies 0.63 eV higher.", "Counting from the valence-band top, the study from r²SCAN's energies, in the same gap, has (+1/−1) at 0.74 eV.", "At a charge of +1, it has 1 Se at 1.53 Å. At a charge of −1, it has 3 Sc at 2.07 Å and 1 Se at 2.48 Å."]}, "run_times": {"this_property": ["Our DFT code, r²SCAN single point (4 atoms, 144 k-points): 5 s on 4 vCPUs (AMD EPYC).", "Our DFT code, HSE06 single point with band energies (4 atoms, 196 k-points, bands at 3 k-points): 34 s on 16 vCPUs (AMD EPYC).", "Our DFT code, r²SCAN single point with band energies (4 atoms, 243 k-points, bands at 4 k-points): 5 s on 4 vCPUs (AMD EPYC).", "Our DFT code, r²SCAN DFPT Γ-point phonons, permittivity and Born charges with their ground state (4 atoms, 196 k-points, 405-point k-mesh for the density and further k-points of its own for the field's response): 72 s on 4 vCPUs (AMD EPYC).", "pydefect, finite-size charge corrections, 20 runs: 2 to 3 s each on 4 vCPUs (AMD EPYC), summing to 51 s.", "Our DFT code, HSE06 single point of the perfect supercell for the step to the valence-band top (48 atoms, 1 k-point): 26 s on 16 vCPUs (Intel Xeon).", "Our DFT code, HSE06 single point with band edges for the step to the valence-band top (4 atoms, 256 k-points): 13 s on 16 vCPUs (Intel Xeon).", "Its runs, timed or not, include those on the perfect crystal, and the semilocal search for the defect's structures."]}}